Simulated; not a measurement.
{"formula": "Cu2MgTiS4", "space_group": "I-42m", "property": "point defect", "of": {"defect": "Pr on Cu's site"}, "method": {"name": "HSE06 supercell at one k-point, with the atoms held where r²SCAN left them after a search in PBEsol, and corrected for its size, with the 4f electrons of Pr held in the core, as many as Pr³⁺ has", "program": "VASP 6.6.1, with our DFT code for the band gap and the permittivities, and pydefect 0.10.1 for the correction", "known_error": "This sort of defect wasn't checked systematically, but donors' levels deeper than 0.1 eV were 0.3 eV from measured ones on average, and anion vacancies' 0.5 eV; any level at which the 4f shell of Pr gains or loses an electron is missing, and so is any charge that needs one."}, "notes": ["Charges from +2 to 0 were calculated, in a supercell of 48 atoms whose images lie 10.1 Å apart. There, at one mean-value k-point, away from Γ, VASP relaxed ten defect structures with PBEsol, and then, with r²SCAN, the best at each charge that the defect held. A relaxation stops, often at its first step in the second functional, once it is predicted to gain under 4 meV more in the first or 8 meV in the second, and that gain is counted. One that runs out of steps may have up to 50 meV left. The size correction (after Kumagai and Oba) uses a static permittivity of 11.0 to 13.0 by axis.", "Each charge's spin was chosen at a k-point that splits degenerate levels, and in PBEsol unless another came close there, so a higher one may be the true one. Only the nearest neighbours are listed, so longer bonds may be left out.", "The remaining notes are on the crystal's structure and ground state.", "r²SCAN puts Cu's and Ag's filled d levels too high, so such a compound's gap is typically 0.6 to 1.1 eV too narrow, and can close."], "caution": "Some of these results are doubtful; see the notes after them.", "structure": {"cell": {"a": 5.466, "c": 10.481}, "sites": [["Cu", "4d", 0, 0.5, 0.25], ["Mg", "2a", 0, 0, 0], ["Ti", "2b", 0, 0, 0.5], ["S", "8i", 0.2373, 0.2373, 0.3694]], "relaxed_in": "r²SCAN", "starting_structure": "a calculated one from the Alexandria database"}, "values": {"host_band_gap_eV": 1.95, "stable_charges": [2, 1, 0], "further_charges_may_be_stable": true, "transition_levels": [{"charges": "+2/+1", "above_valence_band_eV": 1.09, "below_conduction_band_eV": 0.85}, {"charges": "+1/0", "above_valence_band_eV": 1.41, "below_conduction_band_eV": 0.53}]}, "ground_state": {"method": "r²SCAN", "program": "our DFT code", "energy_above_hull_meV_per_atom": 45, "magnetic_order": "none"}, "notes_on_the_results": {"notes": ["VASP then ran HSE06 on four of the defect's structures and on the perfect cell, with the atoms held. Those are the states that were stable in r²SCAN or might become so, and the hybrid hasn't tested any other charge. The valence-band top is the perfect cell's highest level, moved by r²SCAN's step from its k-point to the true top, and the gap of 1.9 eV is HSE06's by our DFT code.", "As the Fermi level rises through the gap, the defect's charge goes from +2 to +1, then 0. (+2/+1) lies 1.09 eV above the valence-band top and 0.85 eV below the conduction-band bottom. (+1/0) lies 1.41 eV above the valence-band top and 0.53 eV below the conduction-band bottom. No negative state was found to be stable in the gap.", "Counting from the valence-band top, the study from r²SCAN's energies, in the same gap, has (+2/+1) at 1.35 eV; (+1/0) at 1.66 eV.", "At a charge of +2, it has 4 S at 2.70 Å, where Cu had 4 S at 2.30 Å. At a charge of +1, with one unpaired electron and 84% of the atoms' spin on one Ti, it has 4 S at 2.66 to 2.72 Å, where Cu had 4 S at 2.30 Å. At a charge of 0, with two unpaired electrons and 86% of the atoms' spin on two Ti, it has 4 S at 2.69 Å, where Cu had 4 S at 2.30 Å.", "At a charge of 0, HSE06 leaves a force of 1.0 eV/Å, net of any in the perfect cell, on an atom, so that state might gain up to some tenths of an eV by relaxing.", "The 4f electrons of Pr are held in the core, so any band edge, level or trapping that they would bring is left out. No run was made at a negative charge, since the search stops where PBEsol shows no level of the defect's own for more electrons, so such a state isn't ruled out."]}, "run_times": {"this_property": ["Our DFT code, r²SCAN single point (8 atoms, 75 k-points): 9 s on 4 vCPUs (Intel Xeon).", "Our DFT code, HSE06 single point with band energies (8 atoms, 5×5×5 k-mesh, bands at 4 k-points): 45 s on 16 vCPUs (AMD EPYC).", "Our DFT code, r²SCAN single point with band energies (8 atoms, 147 k-points, bands at 4 k-points): 10 s on 4 vCPUs (Intel Xeon).", "Our DFT code, r²SCAN DFPT Γ-point phonons, permittivity and Born charges with their ground state (8 atoms, 147 k-points, further k-points of its own for the field's response): 55 s on 16 vCPUs (Intel Xeon).", "pydefect, finite-size charge corrections, 13 runs: 2 to 3 s each on 4 vCPUs, summing to 30 s.", "Its runs, timed or not, include those on the perfect crystal, and the semilocal search for the defect's structures."]}}